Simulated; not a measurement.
{"formula": "K2CaCd2O4", "space_group": "C2/m", "property": "refractive index and optical absorption", "method": {"name": "r²SCAN by independent particles, moved to HSE06's gap, without excitons, local fields, phonons or spin–orbit coupling", "program": "dft", "known_error": "In our tests on 54 crystals with direct gaps over 1.2 eV, it missed the refractive index measured below the gap by 3% on average, while Abbe numbers were about a quarter too high, and absorption near the edge was often only half the measured."}, "notes": ["The onsets share the error of HSE06's gap. In our tests on 31 oxides and halides of Zn, Cd, Ga, In, Ge, Sn or Sb, HSE06's gap was nearly always narrower than the measured one, by 0.55 eV on average.", "The remaining notes are on the crystal's structure and ground state.", "The gap of an oxide of Zn, Cd, In or tetravalent Sn in r²SCAN is often half the real one."], "structure": {"cell": {"a": 12.537, "b": 3.616, "c": 8.794, "beta": 127.43}, "sites": [["K", "4i", 0.1843, 0, 0.7959], ["Ca", "2a", 0, 0, 0], ["Cd", "4i", 0.3742, 0, 0.6248], ["O", "4i", 0.2167, 0, 0.3217], ["O", "4i", 0.4356, 0, 0.1122]], "relaxed_in": "r²SCAN", "starting_structure": "a calculated one from the Alexandria database"}, "values": {"refractive_index_at_long_wavelengths": 1.87, "electronic_permittivity": 3.5, "refractive_index_at_589_nm": 1.95, "refractive_index_at_589_nm_by_polarisation": {"at 18° from a": 1.85, "along b": 1.87, "at 55° from c": 2.11}, "birefringence_at_long_wavelengths": 0.218, "birefringence_at_589_nm": 0.258, "abbe_number": null, "onset_of_direct_absorption_at_1_per_μm_eV": 2.73, "onset_above_band_gap_eV": 0.14, "onset_of_direct_absorption_at_10_per_μm_eV": 3.69, "direct_absorption_at_589_nm_per_μm": 0, "efficiency_of_an_ideal_solar_cell_0.5_μm_thick_by_direct_absorption_percent": 7.7}, "ground_state": {"method": "r²SCAN", "program": "dft", "energy_above_hull_meV_per_atom": 22, "magnetic_order": "none"}, "notes_on_the_results": {"notes": ["Every transition is moved up by 0.94 eV, which makes the least direct gap 2.66 eV, as in HSE06. The band gap in HSE06 is 2.59 eV, and without phonons nothing is absorbed between the two.", "The transition across r²SCAN's least direct gap, at Γ, is weak: its Kane energy 2|p|²/m is 0.45 eV, as a mean over polarisations. The first transition at that point whose mean Kane energy is 1 eV or more lies 0.94 eV higher.", "Some polarisation reaches 1 per μm at 2.67 eV, and at 3.13 eV all of them do, a spread of 0.47 eV. The first polarisation lies at 21° from c and the last at 62° from c, 83° apart.", "Up to 10 eV, the mean ε₂, smoothed by 0.1 eV, has peaks of 2.5 at 6.6 eV and 3.2 at 7.6 eV.", "The mean index rises by 0.0863 from 656 to 486 nm, for an Abbe number of 11.0, which doesn't count, since the crystal absorbs at or near those wavelengths.", "Sunlight (AM1.5G) offers 5.1 mA/cm² above the band gap of 2.59 eV, of which a film 500 nm thick on a mirror, with no reflection at its front, absorbs 3.7 by direct transitions. With only the radiative loss of a perfect absorber with that gap, a film's efficiency would be 7.7%."]}, "run_times": {"this_property": ["HSE06 single point with band energies (9 atoms, 81 k-points, bands at 7 k-points): 29 s on 16 vCPUs (Intel Xeon).", "r²SCAN single point with independent-particle optics (9 atoms, 120 k-points, 60-point k-mesh for the optics, 84 bands, k·p interpolation between the k-points): 35 s on 4 vCPUs (Intel Xeon).", "r²SCAN single point with independent-particle optics (9 atoms, 120 k-points, 1 k-point for the optics, 20 empty bands): 19 s on 4 vCPUs (Intel Xeon).", "Together these used 11 vCPU-minutes."]}}